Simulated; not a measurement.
{"series": "NH3* + O* → NH2* + OH* on Ru(0001)", "what_changes": "the layer that covers the face", "about": "These values are gathered from the members' own records, and the series may have further members that aren't given here. A pair of members is compared in the methods that have both. The methods disagree on it if two put it in opposite orders, each by more than any stated margin, and it's otherwise too close to tell if one is within that margin. Signs are counted likewise. A percentage is null where the mean size is within the margin. Agreement between methods doesn't show that they're right.", "quantities": [{"quantity": "the top above the reactants, in eV", "methods_and_checks": ["Plane-wave PAW DFT. rev-vdW-DF2 made the structures and vibrations, from starts that learned potentials proposed, and r²SCAN+rVV10, optB88-vdW and RPBE are single points on those structures. optB88-vdW is close kin to rev-vdW-DF2, so their agreement shows little. RPBE has no dispersion, so it binds large fragments too weakly, to the slab and to each other. A star marks what is adsorbed. Energies are electronic, with no zero-point energy unless they say so. PET-MAD ran with D3 dispersion. A covered cell keeps its whole layer, and no barrier to getting through that is counted. Against 15 barriers of small molecules on Ru, Rh, Ir and NiAl, derived from measurements (three are those of functionals that match molecular beams, one of them RPBE), the mean absolute error was 0.41 eV (46% of the mean size) in rev-vdW-DF2, 0.50 (55%) in r²SCAN+rVV10, 0.35 (39%) in optB88-vdW and 0.16 (18%) in RPBE. On average rev-vdW-DF2 put the 7 from the gas 0.56 eV (77%) too low, the 5 splittings on the surface 0.29 eV (31%) too low and the 3 recombinations 0.28 eV (22%) too high. In rev-vdW-DF2, 29 differences between them of over 0.2 eV (0.87 on average) were 58% off, and 86% had the right sign. So rev-vdW-DF2 missed our pass mark (0.2 eV and 25%, with differences under 50% off and 85% right in sign). RPBE met it. Trends between faces are barely tested. No measured case had a halogen, a precursor or a large ligand, or was on Mo or a silicide. That check is of clean faces. Among spectators only two values were checked, water's binding among O on Ru and CO's barrier to burning among O on Rh (with 0.44 of a layer, against the measured 0.5), and the mean absolute error was 0.18 eV (20% of the mean size) in rev-vdW-DF2, 0.33 (37%) in r²SCAN+rVV10, 0.18 (21%) in optB88-vdW and 0.27 (30%) in RPBE. These are too few for a pass."], "members": [{"member": "none", "rev-vdW-DF2": 1.15, "r²SCAN+rVV10": 1.22, "optB88-vdW": 1.14, "RPBE": 1.13}, {"member": "O*, 6 in the cell, or 5.9 a nm²", "rev-vdW-DF2": 1.26, "r²SCAN+rVV10": 1.27, "optB88-vdW": 1.27, "RPBE": 1.31}, {"member": "O*, 8 in the cell, or 7.9 a nm²", "note": "In DFT a rough band between a minimum of the reactants and one of the products showed no saddle above both, so the top is the highest minimum on it. Its own record lists doubts.", "rev-vdW-DF2": 1.16, "r²SCAN+rVV10": 1.22, "optB88-vdW": 1.15, "RPBE": 1.2}, {"member": "O*, 12 in the cell, or 11.8 a nm²", "rev-vdW-DF2": 1.84, "r²SCAN+rVV10": 1.85, "optB88-vdW": 1.84, "RPBE": 2.02}], "agreement": {"margin": 0.05, "all methods but RPBE": {"on_each_member's_sign": {"agree": 4, "disagree": 0}, "on_each_pair's_order": {"agree": 3, "disagree": 0, "too_close_to_tell": 3}}, "all methods": {"on_each_member's_sign": {"agree": 4, "disagree": 0}, "on_each_pair's_order": {"agree": 3, "disagree": 0, "too_close_to_tell": 3}}, "r²SCAN+rVV10 against rev-vdW-DF2": {"on_each_member's_sign": {"agree": 4, "disagree": 0}, "on_each_pair's_order": {"agree": 3, "disagree": 0, "too_close_to_tell": 3}, "mean_difference": 0.0375, "mean_absolute_difference_as_percent_of_the_mean_size": 2.8, "mean_absolute_difference_in_changes_between_members_as_percent_of_their_mean_size": 10.6}, "optB88-vdW against rev-vdW-DF2": {"on_each_member's_sign": {"agree": 4, "disagree": 0}, "on_each_pair's_order": {"agree": 5, "disagree": 0, "too_close_to_tell": 1}, "mean_difference": -0.0025, "mean_absolute_difference_as_percent_of_the_mean_size": 0.6, "mean_absolute_difference_in_changes_between_members_as_percent_of_their_mean_size": 3.2}, "RPBE against rev-vdW-DF2": {"on_each_member's_sign": {"agree": 4, "disagree": 0}, "on_each_pair's_order": {"agree": 5, "disagree": 0, "too_close_to_tell": 1}, "mean_difference": 0.0625, "mean_absolute_difference_as_percent_of_the_mean_size": 5.4, "mean_absolute_difference_in_changes_between_members_as_percent_of_their_mean_size": 28.1}}}]}